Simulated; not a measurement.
{"formula": "La6MgCu", "space_group": "I4/mmm", "property": "electric field gradients and quadrupole couplings", "method": {"name": "r²SCAN", "program": "dft", "known_error": "These runs use the DFT code's usual PAW data, as the ground state did."}, "notes": ["The gradients are for atoms at rest. Vzz is the tensor's principal value of largest size. A coupling is the size of eQVzz/h, for the isotope's tabulated quadrupole moment Q (Stone, IAEA, INDC(NDS)-0833, 2021). A site's number counts its element's sites in the structure's order.", "The gradients are those of the magnetic state, whose order, uneven filling of the orbitals or slight distortion can give a site a gradient or an asymmetry that the structure's symmetry forbids. Where it makes a site's atoms differ, the largest is given. An NQR line leaves out the hyperfine field of that order, which would split it.", "The remaining notes are on the crystal's structure and ground state.", "r²SCAN can give a metal moments that are too large, or that the real one lacks, and can choose the wrong order."], "caution": "Some of these results are doubtful; see the notes after them.", "values": {"sites": {"La1": {"Vzz_1e21_V_per_m2": 1.57, "asymmetry": 0.0, "isotope": "139La", "quadrupole_coupling_size_MHz": 7.8, "highest_NQR_line_MHz": 1.67}, "La2": {"Vzz_1e21_V_per_m2": -2.85, "asymmetry": 0.5, "isotope": "139La", "quadrupole_coupling_size_MHz": 14.2, "highest_NQR_line_MHz": 2.96}, "Mg": {"Vzz_1e21_V_per_m2": -0.62, "asymmetry": 0.0, "isotope": "25Mg", "quadrupole_coupling_size_MHz": 2.99, "highest_NQR_line_MHz": 0.897}, "Cu": {"Vzz_1e21_V_per_m2": -0.29, "asymmetry": 0.0, "Vzz_axis": "along c", "isotope": "63Cu", "quadrupole_coupling_size_MHz": 1.56, "highest_NQR_line_MHz": 0.779}}}, "structure": {"cell": {"a": 5.418, "c": 18.082}, "sites": [["La", "4e", 0, 0, 0.2479], ["La", "8g", 0, 0.5, 0.105], ["Mg", "2a", 0, 0, 0], ["Cu", "2b", 0, 0, 0.5]], "relaxed_in": "r²SCAN", "starting_structure": "a calculated one from the Alexandria database"}, "ground_state": {"method": "r²SCAN", "program": "dft", "energy_above_hull_meV_per_atom": null, "magnetic_order": "antiferromagnetic"}, "notes_on_the_results": {"notes": ["By Löwdin's projections in the DFT code, Cu's d orbitals hold 9.72 electrons, and dxy + dx²−y² − (dxz + dyz)/2 − dz² is 0.00, with z along the axis of Vzz. These counts move charge from anions to cations, so they compare only between sites with like neighbours, and to about 0.03 electron. A positive imbalance makes Vzz more positive, but uneven p orbitals, which aren't counted, often outweigh it.", "At La1, La2 and Mg, a coarser mesh of k-points may change the gradient by up to a quarter, or by 0.04 × 10²¹ V/m² where it is small.", "The remaining notes are on the crystal's structure and ground state.", "We don't give the energy above the hull, which is in doubt."]}, "run_times": {"this_property": ["r²SCAN single point with electric field gradients (16 atoms, 392 k-points, spin-polarised): 5.7 min on 16 vCPUs (Intel Xeon).", "r²SCAN single point with electric field gradients on a coarser k-mesh as a check (16 atoms, 243 k-points, spin-polarised): 3.1 min on 4 vCPUs (Intel Xeon).", "r²SCAN single point, 2 runs (16 atoms, 243 k-points, spin-polarised): 82 to 86 s each on 16 vCPUs (AMD EPYC).", "Together these used 2.5 vCPU-hours."]}}